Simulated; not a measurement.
{"property": "adsorption energy", "adsorbate": "WF6", "adsorbate_name": "tungsten hexafluoride", "adsorbate_formula": "F6W", "surface": "bare TiC(100)", "series": ["Adsorption of WF6 on the bare (100) faces of cubic nitrides and carbides, changing the compound"], "definition": "The energy of the slab with one adsorbate, less those of the relaxed clean slab and the free adsorbate, so that a negative one means binding. It has no zero-point, thermal or spin–orbit term.", "method": "Plane-wave PAW DFT, with a dipole correction and Gaussian smearing of 0.2 eV, extrapolated to none. r²SCAN+rVV10 relaxed the slabs at a cutoff of 570 eV with a shifted 2×2 mesh, and their energies are single points with a Γ-centred 3×3 mesh. rev-vdW-DF2 and vdW-DF2 each relaxed the lowest structure and its references again, with no search of its own (so a looser form may be lower in it) and with the slab scaled to its own lattice, at 510 eV (570 for vdW-DF2). The free adsorbate is in a box, at Γ with 0.01 eV of smearing. The DFT code's cutoffs are the middle of a smooth edge, and its single points have its search for lower electronic states. The slab's runs have no spin, and that with the adsorbate was tested for a magnetic state.", "slab": "The slab was cut from the bulk crystal, with 4 atomic layers. The lowest 2 are held at the bulk's places. Its cell has 52 Ti and 52 C, and one adsorbate on one side, which is 0.82 per nm².", "search": "The learned potential PET-MAD with D3 and another learned potential proposed poses from 240 starts and 48 further moves. DFT took a few steps in 10 trials, and went on to relax 2. The search was for the whole molecule, and didn't look for its reactions, whose products may lie much lower. Starts were put in contact, so a barrier may lie between the gas and a structure here.", "known_errors": "Against 5 measured energies of small molecules on RuO₂, IrO₂ and TiN, r²SCAN+rVV10 failed our check. It missed them by 0.47 eV on average (41% of their mean), mostly binding too strongly. The other methods' errors in the energies were 31% in rev-vdW-DF2, 17% in vdW-DF2 and 36% in RPBE. None of those adsorbates had F or W. Against the RPA on its own structures, on Cu, Ru, Mo and TiN, r²SCAN+rVV10 bound molecules more strongly by 0.42 eV on average (44%, in 38 cases), and atoms and radicals by 0.45 eV (12%, in 17). rev-vdW-DF2 did so by 21% and 13%. In 70 random cases, two searches that were at least as thorough as this one differed by over 0.05 eV in five (by up to 1.2 eV, or about 50%), and in a sixth only one of them found a minimum with the molecule whole. So a lower structure is missed in a few per cent or more. In 25 cases, 1.3 to 2 times the area moved the energy by 0.02 eV on average (1%), and 0.19 at most. On ten metallic faces two more held layers moved CO's and O's energies by 0.06 eV on average (2%), and by 0.13 at most.", "adsorption_energy_eV": {"r²SCAN+rVV10": -2.33, "rev-vdW-DF2": -1.84, "vdW-DF2": -1.81}, "agreement": "The 3 functionals agree on the sign. They span 0.52 eV, or 22% of r²SCAN+rVV10's value.", "lower_product_from_another_start": {"about": "So in r²SCAN+rVV10 the whole adsorbate is at best metastable. The barrier to this wasn't calculated and may be high, and other products may lie lower.", "binding": "It is split into F5W (bonded to the surface's C and Ti) and F (bonded to the surface's Ti). Within the adsorbate 1 W–F bond opened. Within the slab 3 Ti–C bonds opened and 1 C–C bond formed.", "energy_from_the_same_zero_eV": {"r²SCAN+rVV10": -2.72, "rev-vdW-DF2": -2.08, "vdW-DF2": -2.77}}, "log10_of_the_desorption_rate_per_s": {"about": "Only an estimate, which takes the binding energy for the barrier. Its prefactor of 1e16 per second is assumed, and could be off by two or three powers of ten. Each 0.1 eV of error in the energy is about another, and r²SCAN+rVV10 mostly binds too strongly, so the true rate is probably higher, and may lie outside the range. A reaction may come first.", "150 °C": {"r²SCAN+rVV10": -12, "range_over_the_functionals": [-12, -6]}, "300 °C": {"r²SCAN+rVV10": -4, "range_over_the_functionals": [-4, 0]}}, "in_r²SCAN+rVV10": {"geometry": {"about": "A bond here is a distance within 0.4 Å of the sum of two covalent radii, or 0.3 Å with H.", "binding": "Its W is bonded to 1 C of the surface; 4 of its F are each bonded to 1 Ti of the surface.", "bonds_to_the_surface": {"adsorbate W (which had bonds to 6 F) to surface C (which had bonds to 5 Ti)": {"ang": [2.03], "bond_index_ICOBI": [1.12]}, "adsorbate F (which had bonds to 1 W) to surface Ti (which had 5 C among its neighbours)": {"ang": [2.06, 2.06, 2.12, 2.12], "bond_index_ICOBI": [0.3, 0.3, 0.24, 0.24]}}, "height_of_its_lowest_F_over_the_outermost_C_and_Ti_ang": 2.06, "its_most_changed_bonds_free_and_adsorbed_ang": {"W–F": [[1.838, 2.025], [1.838, 2.024], [1.838, 1.97], [1.838, 1.969]]}, "largest_move_in_the_slab_but_for_H_ang": {"C": 0.18}, "shortest_distance_to_its_periodic_images_ang": 7.16}, "parts_of_the_energy_eV": {"straining_the_slab": 0.65, "straining_the_adsorbate": 4.05, "joining_the_two_in_those_shapes": -7.03}, "rVV10's_term_within_the_whole_eV": -0.52, "bader_charges_e": {"net_on_the_adsorbate's_atoms": -0.92, "at_its_closest_bonds_before_and_after": {"adsorbate W (which had bonds to 6 F)": [3.51, 3.04], "surface C (which had bonds to 5 Ti)": [-1.74, -1.74], "adsorbate F (which had bonds to 1 W)": [-0.58, -0.7], "surface Ti (which had 5 C among its neighbours)": [1.78, 1.87]}}, "dipole_of_the_free_adsorbate_debye": 0.0, "work_function_clean_and_covered_eV": [4.51, 5.74], "d_band_centre_of_the_clean_site_from_the_fermi_level_eV": {"Ti": 1.78}, "structure": {"about": "In Å, from the slab's nearest atom, with z along the outward normal.", "cell_ang": [[11.016, 0.0, 0.0], [0.0, 11.016, 0.0], [0.0, 0.0, 28.0]], "adsorbate": ["W -0.09 -0.14 2.02", "F 0.30 0.44 3.76", "F -2.03 0.20 1.85", "F 1.84 0.46 1.88", "F -0.28 1.87 1.88", "F 0.95 -1.80 1.85", "F -1.02 -1.52 2.89"], "nearest_atoms_of_the_slab": ["C 0.00 0.00 0.00", "Ti 2.23 0.49 -0.14", "Ti -0.41 2.25 -0.14", "Ti -2.17 -0.37 -0.19", "Ti 0.49 -2.15 -0.19", "C -2.55 1.81 -0.23", "C 2.64 -1.66 -0.23", "C 1.75 2.63 -0.19", "C 0.89 -4.20 -0.17", "C -4.21 -0.79 -0.18", "C -0.81 4.30 -0.17", "C 4.28 0.91 -0.17", "C -1.68 -2.51 -0.18", "Ti -4.64 1.35 -0.28", "Ti 3.03 -3.76 -0.28"]}}, "as_the_other_functionals_relaxed_it": {"rev-vdW-DF2": {"lattice_longer_by_percent": 0.0, "bond_from_its_W_to_C_ang": 2.05}, "vdW-DF2": {"lattice_longer_by_percent": 2.0, "bond_from_its_W_to_C_ang": 2.04}}, "orbital_levels_from_the_vacuum_eV": {"about": "An empty level within 1.2 eV of the vacuum is left out.", "r²SCAN+rVV10": {"free_adsorbate": {"highest_filled": -11.17, "lowest_empty": -5.23}}}, "runs_below": "They are those on the slab with its adsorbate, and any that ran out of memory. The references' had like inputs, and are left out with their warnings. The first steps were stopped after six on purpose, which the DFT code can call a failure.", "run_times": ["relaxations with a learned potential, and not DFT (111 atoms): 25 s on one shared H100.", "search for poses with the learned potential PET-MAD-S 1.6.0 and D3 (111 atoms): 807 s on 16 vCPUs (AMD EPYC).", "r²SCAN+rVV10 first steps from several poses in the DFT code, 3 runs (111 atoms): 630 to 937 s each on 8 vCPUs (AMD EPYC).", "r²SCAN+rVV10 relaxation, 2 runs (111 atoms): 213 to 288 s each on 8 vCPUs (AMD EPYC, Intel Xeon).", "r²SCAN+rVV10 single point, 2 runs (111 atoms): 534 to 1,777 s each on 16 vCPUs (Intel Xeon).", "rev-vdW-DF2 relaxation, 2 runs (111 atoms): 125 to 280 s each on 8 vCPUs (AMD EPYC, Intel Xeon).", "rev-vdW-DF2 single point, 2 runs (111 atoms): 57 to 112 s each on 16 vCPUs (AMD EPYC, Intel Xeon).", "vdW-DF2 relaxation, 2 runs (111 atoms): 171 to 199 s each on 8 vCPUs (AMD EPYC).", "vdW-DF2 single point, 2 runs (111 atoms): 140 to 222 s each on 16 vCPUs (Intel Xeon).", "run in the DFT code that needed more memory: 390 s on 8 vCPUs (AMD EPYC)."]}